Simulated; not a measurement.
{"series": "ZrO2 with 1 X on cation sites and 1 anion vacancy, in a cell of 32 formula units, as a (001) film at +1% strain", "what_changes": "the element X", "about": "These values are gathered from the members' own records, and the series may have further members that aren't given here. A pair of members is compared in the methods that have both. The methods disagree on it if two put it in opposite orders, each by more than any stated margin, and it's otherwise too close to tell if one is within that margin. Signs are counted likewise. A percentage is null where the mean size is within the margin. Agreement between methods doesn't show that they're right.", "quantities": [{"quantity": "the monoclinic (P2₁/c) phase's energy over that of the polar phase in the film's named orientation, in meV per formula unit", "methods_and_checks": ["DFT, from structures that the learned potential PET-MAD proposed. Each semilocal functional has its own relaxations, and any other method is a single point on those of r²SCAN+rVV10. A film is a bulk cell, strained from its own composition's stress-free polar phase. This phase takes its lowest orientation on that plane in r²SCAN+rVV10, while the polar one that it's set against isn't turned. The other methods mostly keep that orientation, which needn't be their lowest. The nearest checks against measurements follow, for r²SCAN+rVV10. The tetragonal phase's energy over the monoclinic's at 0 K, against the heats of that change in hot HfO2 and ZrO2: 28% too high on 2 values (mark 30%); the change is 98% off. This missed our marks. Whether the dopants with which one lab found a high remanent polarisation (Y, La, Sr, Ba, Nd, Sm and Er) favour polar over monoclinic HfO2, at 6.25%, more than those with a low one (Al, Ga, In, Mg, Co and Ni): 42 of 42 pairs go the right way. This met our marks. The order within either group wasn't tested. Which way HfO2's phases move with more Y, Sr, Ba, Mg or Ce, against experiment: 5 of 6 go the right way. This met our marks. The wrong one is Mg's."], "members": [{"member": "Sr", "r²SCAN+rVV10": -22.5, "r²SCAN": -34.6, "PBEsol": -39.7, "LDA": -29.0, "HSE06": -45.3}, {"member": "Mg", "r²SCAN+rVV10": -31.9, "r²SCAN": -43.7, "PBEsol": -49.2, "LDA": -38.7, "HSE06": -54.4}, {"member": "Ca", "r²SCAN+rVV10": -28.8, "r²SCAN": -41.1, "PBEsol": -46.1, "LDA": -35.6, "HSE06": -52.0}, {"member": "Ba", "r²SCAN+rVV10": -20.7, "r²SCAN": -31.7, "PBEsol": -37.0, "LDA": -26.7, "HSE06": -41.4}], "agreement": {"margin": 2.0, "all methods": {"on_each_member's_sign": {"agree": 4, "disagree": 0}, "on_each_pair's_order": {"agree": 5, "disagree": 0, "too_close_to_tell": 1}}, "r²SCAN against r²SCAN+rVV10": {"on_each_member's_sign": {"agree": 4, "disagree": 0}, "on_each_pair's_order": {"agree": 5, "disagree": 0, "too_close_to_tell": 1}, "mean_difference": -11.8, "mean_absolute_difference_as_percent_of_the_mean_size": 45.4, "mean_absolute_difference_in_changes_between_members_as_percent_of_their_mean_size": 10.5}, "PBEsol against r²SCAN+rVV10": {"on_each_member's_sign": {"agree": 4, "disagree": 0}, "on_each_pair's_order": {"agree": 5, "disagree": 0, "too_close_to_tell": 1}, "mean_difference": -17.0, "mean_absolute_difference_as_percent_of_the_mean_size": 65.5, "mean_absolute_difference_in_changes_between_members_as_percent_of_their_mean_size": 7.8}, "LDA against r²SCAN+rVV10": {"on_each_member's_sign": {"agree": 4, "disagree": 0}, "on_each_pair's_order": {"agree": 5, "disagree": 0, "too_close_to_tell": 1}, "mean_difference": -6.53, "mean_absolute_difference_as_percent_of_the_mean_size": 25.1, "mean_absolute_difference_in_changes_between_members_as_percent_of_their_mean_size": 6.8}, "HSE06 against r²SCAN+rVV10": {"on_each_member's_sign": {"agree": 4, "disagree": 0}, "on_each_pair's_order": {"agree": 5, "disagree": 0, "too_close_to_tell": 1}, "mean_difference": -22.3, "mean_absolute_difference_as_percent_of_the_mean_size": 85.9, "mean_absolute_difference_in_changes_between_members_as_percent_of_their_mean_size": 19.5}}}, {"quantity": "the tetragonal (P4₂/nmc) phase's energy over that of the polar phase in the film's named orientation, in meV per formula unit", "methods_and_checks": ["DFT, from structures that the learned potential PET-MAD proposed. Each semilocal functional has its own relaxations, and any other method is a single point on those of r²SCAN+rVV10. A film is a bulk cell, strained from its own composition's stress-free polar phase. This phase takes its lowest orientation on that plane in r²SCAN+rVV10, while the polar one that it's set against isn't turned. The other methods mostly keep that orientation, which needn't be their lowest. The nearest checks against measurements follow, for r²SCAN+rVV10. The tetragonal phase's energy over the monoclinic's at 0 K, against the heats of that change in hot HfO2 and ZrO2: 28% too high on 2 values (mark 30%); the change is 98% off. This missed our marks. Whether the dopants with which one lab found a high remanent polarisation (Y, La, Sr, Ba, Nd, Sm and Er) favour polar over monoclinic HfO2, at 6.25%, more than those with a low one (Al, Ga, In, Mg, Co and Ni): 42 of 42 pairs go the right way. This met our marks. The order within either group wasn't tested. Which way HfO2's phases move with more Y, Sr, Ba, Mg or Ce, against experiment: 5 of 6 go the right way. This met our marks. The wrong one is Mg's."], "members": [{"member": "Sr", "note": "Its own record lists a doubt. The cell that is listed as tetragonal is so only on average. It has distorted with the cell's own period, and only 63% of the Hf and Zr that could have eight bonds keep them. An undistorted tetragonal phase would lie higher. In r²SCAN, the tetragonal phase relaxed to a structure nearer to the polar phase.", "r²SCAN+rVV10": 26.3, "PBEsol": 24.9, "LDA": 22.4, "HSE06": 24.2}, {"member": "Mg", "note": "No value, as the tetragonal phase relaxed to a structure nearer to the monoclinic phase."}, {"member": "Ca", "note": "Its own record lists a doubt. In r²SCAN, the tetragonal phase relaxed to a structure nearer to the monoclinic phase. In PBEsol, the tetragonal phase relaxed to a structure nearer to the monoclinic phase.", "r²SCAN+rVV10": 25.7, "LDA": 20.2, "HSE06": 30.5}, {"member": "Ba", "note": "Its own record lists a doubt. The cell that is listed as tetragonal is so only on average. It has distorted with the cell's own period, and only 44% of the Hf and Zr that could have eight bonds keep them. An undistorted tetragonal phase would lie higher.", "r²SCAN+rVV10": 30.5, "r²SCAN": 26.9, "PBEsol": 26.9, "LDA": 26.9, "HSE06": 25.7}], "agreement": {"margin": 2.0, "all methods": {"on_each_member's_sign": {"agree": 3, "disagree": 0}, "on_each_pair's_order": {"agree": 0, "disagree": 2, "too_close_to_tell": 1}}, "LDA against r²SCAN+rVV10": {"on_each_member's_sign": {"agree": 3, "disagree": 0}, "on_each_pair's_order": {"agree": 2, "disagree": 0, "too_close_to_tell": 1}, "mean_difference": -4.33, "mean_absolute_difference_as_percent_of_the_mean_size": 15.8, "mean_absolute_difference_in_changes_between_members_as_percent_of_their_mean_size": 39.6}, "HSE06 against r²SCAN+rVV10": {"on_each_member's_sign": {"agree": 3, "disagree": 0}, "on_each_pair's_order": {"agree": 0, "disagree": 1, "too_close_to_tell": 2}, "mean_difference": -0.7, "mean_absolute_difference_as_percent_of_the_mean_size": 14.2, "mean_absolute_difference_in_changes_between_members_as_percent_of_their_mean_size": 200.0}, "PBEsol against r²SCAN+rVV10": {"on_each_member's_sign": {"agree": 2, "disagree": 0}, "on_each_pair's_order": {"agree": 0, "disagree": 0, "too_close_to_tell": 1}, "mean_difference": -2.5, "mean_absolute_difference_as_percent_of_the_mean_size": 8.8, "mean_absolute_difference_in_changes_between_members_as_percent_of_their_mean_size": 52.4}}}, {"quantity": "the best-oriented polar phase's energy over that of the polar phase in the film's named orientation, in meV per formula unit", "methods_and_checks": ["DFT, from structures that the learned potential PET-MAD proposed. Each semilocal functional has its own relaxations, and any other method is a single point on those of r²SCAN+rVV10. A film is a bulk cell, strained from its own composition's stress-free polar phase. This phase takes its lowest orientation on that plane in r²SCAN+rVV10, while the polar one that it's set against isn't turned. The other methods mostly keep that orientation, which needn't be their lowest. The nearest checks against measurements follow, for r²SCAN+rVV10. The tetragonal phase's energy over the monoclinic's at 0 K, against the heats of that change in hot HfO2 and ZrO2: 28% too high on 2 values (mark 30%); the change is 98% off. This missed our marks. Whether the dopants with which one lab found a high remanent polarisation (Y, La, Sr, Ba, Nd, Sm and Er) favour polar over monoclinic HfO2, at 6.25%, more than those with a low one (Al, Ga, In, Mg, Co and Ni): 42 of 42 pairs go the right way. This met our marks. The order within either group wasn't tested. Which way HfO2's phases move with more Y, Sr, Ba, Mg or Ce, against experiment: 5 of 6 go the right way. This met our marks. The wrong one is Mg's."], "members": [{"member": "Sr", "r²SCAN+rVV10": -5.4, "r²SCAN": -5.3, "PBEsol": -5.0, "LDA": -5.0, "HSE06": -5.7}, {"member": "Mg", "r²SCAN+rVV10": -5.3, "r²SCAN": -5.2, "PBEsol": -5.0, "LDA": -4.9, "HSE06": -5.7}, {"member": "Ca", "r²SCAN+rVV10": -5.4, "r²SCAN": -5.3, "PBEsol": -5.1, "LDA": -5.0, "HSE06": -6.0}, {"member": "Ba", "r²SCAN+rVV10": -5.5, "r²SCAN": -5.2, "PBEsol": -5.1, "LDA": -5.3, "HSE06": -5.5}], "agreement": {"margin": 2.0, "all methods": {"on_each_member's_sign": {"agree": 4, "disagree": 0}, "on_each_pair's_order": {"agree": 0, "disagree": 0, "too_close_to_tell": 6}}, "r²SCAN against r²SCAN+rVV10": {"on_each_member's_sign": {"agree": 4, "disagree": 0}, "on_each_pair's_order": {"agree": 0, "disagree": 0, "too_close_to_tell": 6}, "mean_difference": 0.15, "mean_absolute_difference_as_percent_of_the_mean_size": 2.8, "mean_absolute_difference_in_changes_between_members_as_percent_of_their_mean_size": null}, "PBEsol against r²SCAN+rVV10": {"on_each_member's_sign": {"agree": 4, "disagree": 0}, "on_each_pair's_order": {"agree": 0, "disagree": 0, "too_close_to_tell": 6}, "mean_difference": 0.35, "mean_absolute_difference_as_percent_of_the_mean_size": 6.5, "mean_absolute_difference_in_changes_between_members_as_percent_of_their_mean_size": null}, "LDA against r²SCAN+rVV10": {"on_each_member's_sign": {"agree": 4, "disagree": 0}, "on_each_pair's_order": {"agree": 0, "disagree": 0, "too_close_to_tell": 6}, "mean_difference": 0.35, "mean_absolute_difference_as_percent_of_the_mean_size": 6.5, "mean_absolute_difference_in_changes_between_members_as_percent_of_their_mean_size": null}, "HSE06 against r²SCAN+rVV10": {"on_each_member's_sign": {"agree": 4, "disagree": 0}, "on_each_pair's_order": {"agree": 0, "disagree": 0, "too_close_to_tell": 6}, "mean_difference": -0.325, "mean_absolute_difference_as_percent_of_the_mean_size": 6.0, "mean_absolute_difference_in_changes_between_members_as_percent_of_their_mean_size": null}}}, {"quantity": "the polar phase's gap, in eV", "methods_and_checks": ["DFT, from structures that the learned potential PET-MAD proposed. Each semilocal functional has its own relaxations, and any other method is a single point on those of r²SCAN+rVV10. A film is a bulk cell, strained from its own composition's stress-free polar phase. The gap counts a defect's level. The nearest checks against measurements follow. The HSE06 gap, against a film of Hf0.5Zr0.5O2: 6% too high on 1 value (mark 10%). This met our marks."], "members": [{"member": "Sr", "r²SCAN+rVV10": 3.92, "r²SCAN": 3.97, "PBEsol": 3.49, "LDA": 3.45, "HSE06": 5.02}, {"member": "Mg", "r²SCAN+rVV10": 3.98, "r²SCAN": 4.05, "PBEsol": 3.58, "LDA": 3.55, "HSE06": 5.13}, {"member": "Ca", "r²SCAN+rVV10": 3.86, "r²SCAN": 3.93, "PBEsol": 3.48, "LDA": 3.43, "HSE06": 5.0}, {"member": "Ba", "r²SCAN+rVV10": 4.16, "r²SCAN": 4.17, "PBEsol": 3.65, "LDA": 3.65, "HSE06": 5.23}], "agreement": {"margin": 0.03, "all methods": {"on_each_member's_sign": {"agree": 4, "disagree": 0}, "on_each_pair's_order": {"agree": 5, "disagree": 0, "too_close_to_tell": 1}}, "r²SCAN against r²SCAN+rVV10": {"on_each_member's_sign": {"agree": 4, "disagree": 0}, "on_each_pair's_order": {"agree": 6, "disagree": 0}, "mean_difference": 0.05, "mean_absolute_difference_as_percent_of_the_mean_size": 1.3, "mean_absolute_difference_in_changes_between_members_as_percent_of_their_mean_size": 20.8}, "PBEsol against r²SCAN+rVV10": {"on_each_member's_sign": {"agree": 4, "disagree": 0}, "on_each_pair's_order": {"agree": 5, "disagree": 0, "too_close_to_tell": 1}, "mean_difference": -0.43, "mean_absolute_difference_as_percent_of_the_mean_size": 10.8, "mean_absolute_difference_in_changes_between_members_as_percent_of_their_mean_size": 43.8}, "LDA against r²SCAN+rVV10": {"on_each_member's_sign": {"agree": 4, "disagree": 0}, "on_each_pair's_order": {"agree": 5, "disagree": 0, "too_close_to_tell": 1}, "mean_difference": -0.46, "mean_absolute_difference_as_percent_of_the_mean_size": 11.6, "mean_absolute_difference_in_changes_between_members_as_percent_of_their_mean_size": 29.2}, "HSE06 against r²SCAN+rVV10": {"on_each_member's_sign": {"agree": 4, "disagree": 0}, "on_each_pair's_order": {"agree": 5, "disagree": 0, "too_close_to_tell": 1}, "mean_difference": 1.11, "mean_absolute_difference_as_percent_of_the_mean_size": 28.0, "mean_absolute_difference_in_changes_between_members_as_percent_of_their_mean_size": 29.2}}}, {"quantity": "the barrier to uniform reversal by the tetragonal structure, in meV per formula unit", "methods_and_checks": ["DFT, from structures that the learned potential PET-MAD proposed. Each semilocal functional has its own relaxations, and any other method is a single point on those of r²SCAN+rVV10. A film is a bulk cell, strained from its own composition's stress-free polar phase. A barrier is its top over the starting state, so it leaves out the larger climb from any lower structure on the way. Barriers have no measured values. The nearest checks against measurements follow, for r²SCAN+rVV10. The steepest slope of a uniform reversal's energy against its polarisation, on the route where it's least, against the coercive fields along c of (111) HfO2 films with Ce, Y or Zr: 7.7 times as large on 5 values (mark 50%). This missed our marks. Films switch by nuclei and moving walls."], "members": [{"member": "Sr", "note": "Its own record lists a doubt. In r²SCAN the band by the tetragonal structure settled on another way than in r²SCAN+rVV10, so its top (32.1 meV per formula unit) isn't counted as this route's barrier. In PBEsol the band by the tetragonal structure settled on another way than in r²SCAN+rVV10, so its top (35.2 meV per formula unit) isn't counted as this route's barrier.", "r²SCAN+rVV10": 36.5, "LDA": 38.0, "HSE06": 33.1}, {"member": "Mg", "note": "Its own record lists a doubt. In r²SCAN the band by the tetragonal structure settled on another way than in r²SCAN+rVV10, so its top (32.7 meV per formula unit) isn't counted as this route's barrier.", "r²SCAN+rVV10": 32.6, "PBEsol": 33.9, "LDA": 30.9, "HSE06": 32.6}, {"member": "Ca", "note": "Its own record lists a doubt. In r²SCAN the band by the tetragonal structure settled on another way than in r²SCAN+rVV10, so its top (31.7 meV per formula unit) isn't counted as this route's barrier.", "r²SCAN+rVV10": 31.2, "PBEsol": 33.4, "LDA": 30.9, "HSE06": 30.2}, {"member": "Ba", "note": "Its own record lists a doubt. In r²SCAN the band by the tetragonal structure settled on another way than in r²SCAN+rVV10, so its top (41.9 meV per formula unit) isn't counted as this route's barrier. In PBEsol the band by the tetragonal structure settled on another way than in r²SCAN+rVV10, so its top (43.9 meV per formula unit) isn't counted as this route's barrier.", "r²SCAN+rVV10": 46.9, "LDA": 46.4, "HSE06": 39.0}], "agreement": {"margin": 2.0, "all methods": {"on_each_member's_sign": {"agree": 4, "disagree": 0}, "on_each_pair's_order": {"agree": 4, "disagree": 0, "too_close_to_tell": 2}}, "LDA against r²SCAN+rVV10": {"on_each_member's_sign": {"agree": 4, "disagree": 0}, "on_each_pair's_order": {"agree": 5, "disagree": 0, "too_close_to_tell": 1}, "mean_difference": -0.25, "mean_absolute_difference_as_percent_of_the_mean_size": 2.7, "mean_absolute_difference_in_changes_between_members_as_percent_of_their_mean_size": 19.2}, "HSE06 against r²SCAN+rVV10": {"on_each_member's_sign": {"agree": 4, "disagree": 0}, "on_each_pair's_order": {"agree": 4, "disagree": 0, "too_close_to_tell": 2}, "mean_difference": -3.07, "mean_absolute_difference_as_percent_of_the_mean_size": 8.4, "mean_absolute_difference_in_changes_between_members_as_percent_of_their_mean_size": 51.2}, "PBEsol against r²SCAN+rVV10": {"on_each_member's_sign": {"agree": 2, "disagree": 0}, "on_each_pair's_order": {"agree": 0, "disagree": 0, "too_close_to_tell": 1}, "mean_difference": 1.75, "mean_absolute_difference_as_percent_of_the_mean_size": 5.5, "mean_absolute_difference_in_changes_between_members_as_percent_of_their_mean_size": null}}}, {"quantity": "the barrier to uniform reversal across the cation planes, in meV per formula unit", "methods_and_checks": ["DFT, from structures that the learned potential PET-MAD proposed. Each semilocal functional has its own relaxations, and any other method is a single point on those of r²SCAN+rVV10. A film is a bulk cell, strained from its own composition's stress-free polar phase. A barrier is its top over the starting state, so it leaves out the larger climb from any lower structure on the way. Barriers have no measured values. The nearest checks against measurements follow, for r²SCAN+rVV10. The steepest slope of a uniform reversal's energy against its polarisation, on the route where it's least, against the coercive fields along c of (111) HfO2 films with Ce, Y or Zr: 7.7 times as large on 5 values (mark 50%). This missed our marks. Films switch by nuclei and moving walls."], "members": [{"member": "Sr", "r²SCAN+rVV10": 132.5, "r²SCAN": 147.0, "PBEsol": 136.3, "LDA": 129.7, "HSE06": 167.2}, {"member": "Mg", "r²SCAN+rVV10": 130.1, "r²SCAN": 144.2, "PBEsol": 133.5, "LDA": 126.6, "HSE06": 164.1}, {"member": "Ca", "r²SCAN+rVV10": 135.5, "r²SCAN": 149.9, "PBEsol": 139.0, "LDA": 132.4, "HSE06": 170.5}, {"member": "Ba", "r²SCAN+rVV10": 131.1, "r²SCAN": 145.2, "PBEsol": 134.3, "LDA": 127.9, "HSE06": 165.6}], "agreement": {"margin": 2.0, "all methods": {"on_each_member's_sign": {"agree": 4, "disagree": 0}, "on_each_pair's_order": {"agree": 4, "disagree": 0, "too_close_to_tell": 2}}, "r²SCAN against r²SCAN+rVV10": {"on_each_member's_sign": {"agree": 4, "disagree": 0}, "on_each_pair's_order": {"agree": 4, "disagree": 0, "too_close_to_tell": 2}, "mean_difference": 14.3, "mean_absolute_difference_as_percent_of_the_mean_size": 10.8, "mean_absolute_difference_in_changes_between_members_as_percent_of_their_mean_size": 8.5}, "PBEsol against r²SCAN+rVV10": {"on_each_member's_sign": {"agree": 4, "disagree": 0}, "on_each_pair's_order": {"agree": 4, "disagree": 0, "too_close_to_tell": 2}, "mean_difference": 3.48, "mean_absolute_difference_as_percent_of_the_mean_size": 2.6, "mean_absolute_difference_in_changes_between_members_as_percent_of_their_mean_size": 10.8}, "LDA against r²SCAN+rVV10": {"on_each_member's_sign": {"agree": 4, "disagree": 0}, "on_each_pair's_order": {"agree": 4, "disagree": 0, "too_close_to_tell": 2}, "mean_difference": -3.15, "mean_absolute_difference_as_percent_of_the_mean_size": 2.4, "mean_absolute_difference_in_changes_between_members_as_percent_of_their_mean_size": 12.5}, "HSE06 against r²SCAN+rVV10": {"on_each_member's_sign": {"agree": 4, "disagree": 0}, "on_each_pair's_order": {"agree": 4, "disagree": 0, "too_close_to_tell": 2}, "mean_difference": 34.5, "mean_absolute_difference_as_percent_of_the_mean_size": 26.1, "mean_absolute_difference_in_changes_between_members_as_percent_of_their_mean_size": 18.2}}}, {"quantity": "the barrier on the lowest free path found, in meV per formula unit", "methods_and_checks": ["DFT, from structures that the learned potential PET-MAD proposed. Each semilocal functional has its own relaxations, and any other method is a single point on those of r²SCAN+rVV10. A film is a bulk cell, strained from its own composition's stress-free polar phase. A barrier is its top over the starting state, so it leaves out the larger climb from any lower structure on the way. On a free path the rows of atoms needn't reverse in step, so its barrier depends on the cell's size. The main method is r²SCAN+rVV10. The other methods have only the saddle that is highest in the main one. Barriers have no measured values. The nearest checks against measurements follow, for r²SCAN+rVV10. The steepest slope of a uniform reversal's energy against its polarisation, on the route where it's least, against the coercive fields along c of (111) HfO2 films with Ce, Y or Zr: 7.7 times as large on 5 values (mark 50%). This missed our marks. Films switch by nuclei and moving walls."], "members": [{"member": "Sr", "note": "Its own record lists a doubt. On the free path HSE06 has only a point at the r²SCAN+rVV10 top, and is much lower there. Its own top may lie elsewhere on that path and be higher.", "r²SCAN+rVV10": 30.4, "r²SCAN": 23.8, "PBEsol": 26.7, "LDA": 34.6, "HSE06": 18.6}, {"member": "Mg", "note": "Its rows are in step at its top. Its own record lists a doubt. In PET-MAD the free path passes through a structure 30 meV per formula unit below both polar states. The barrier that is given counts from the start, and the climb out of that structure is larger. On the free path HSE06 has only a point at the r²SCAN+rVV10 top, and is much lower there. Its own top may lie elsewhere on that path and be higher.", "r²SCAN+rVV10": 27.6, "r²SCAN": 22.3, "PBEsol": 25.5, "LDA": 32.7, "HSE06": 18.3}, {"member": "Ca", "note": "Its own record lists a doubt. The structure found as the free path's top lies no higher than an end of its path in HSE06 (10.5 meV per formula unit), so it's no top there, and isn't given as a barrier.", "r²SCAN+rVV10": 27.7, "r²SCAN": 18.3, "PBEsol": 19.2, "LDA": 29.1}, {"member": "Ba", "note": "Its own record lists a doubt. On the free path HSE06 has only a point at the r²SCAN+rVV10 top, and is much lower there. Its own top may lie elsewhere on that path and be higher.", "r²SCAN+rVV10": 33.1, "r²SCAN": 26.2, "PBEsol": 28.3, "LDA": 36.1, "HSE06": 21.0}], "agreement": {"margin": 2.0, "all methods": {"on_each_member's_sign": {"agree": 4, "disagree": 0}, "on_each_pair's_order": {"agree": 3, "disagree": 0, "too_close_to_tell": 3}}, "r²SCAN against r²SCAN+rVV10": {"on_each_member's_sign": {"agree": 4, "disagree": 0}, "on_each_pair's_order": {"agree": 4, "disagree": 0, "too_close_to_tell": 2}, "mean_difference": -7.05, "mean_absolute_difference_as_percent_of_the_mean_size": 23.7, "mean_absolute_difference_in_changes_between_members_as_percent_of_their_mean_size": 65.6}, "PBEsol against r²SCAN+rVV10": {"on_each_member's_sign": {"agree": 4, "disagree": 0}, "on_each_pair's_order": {"agree": 3, "disagree": 0, "too_close_to_tell": 3}, "mean_difference": -4.78, "mean_absolute_difference_as_percent_of_the_mean_size": 16.1, "mean_absolute_difference_in_changes_between_members_as_percent_of_their_mean_size": 105.7}, "LDA against r²SCAN+rVV10": {"on_each_member's_sign": {"agree": 4, "disagree": 0}, "on_each_pair's_order": {"agree": 3, "disagree": 0, "too_close_to_tell": 3}, "mean_difference": 3.43, "mean_absolute_difference_as_percent_of_the_mean_size": 11.5, "mean_absolute_difference_in_changes_between_members_as_percent_of_their_mean_size": 64.1}, "HSE06 against r²SCAN+rVV10": {"on_each_member's_sign": {"agree": 3, "disagree": 0}, "on_each_pair's_order": {"agree": 2, "disagree": 0, "too_close_to_tell": 1}, "mean_difference": -11.1, "mean_absolute_difference_as_percent_of_the_mean_size": 36.4, "mean_absolute_difference_in_changes_between_members_as_percent_of_their_mean_size": 50.9}}}, {"quantity": "the polarisation that reverses by the tetragonal structure, in μC/cm²", "methods_and_checks": ["DFT, from structures that the learned potential PET-MAD proposed. Each semilocal functional has its own relaxations, and any other method is a single point on those of r²SCAN+rVV10. A film is a bulk cell, strained from its own composition's stress-free polar phase. The nearest checks against measurements follow, for r²SCAN+rVV10. The polarisation by the tetragonal route, against spontaneous ones inferred from Y-doped HfO2 films: 12% off on 3 values (mark 20%). This met our marks. That polarisation, against √3 times the remanent one of (111) HfO2 films with Ce, Y or Zr: 2.1 times as large on 5 values (mark 20%); the changes are 46% off; 2 of 2 go the right way. This missed our marks. A remanent value counts only the part of a film that is polar and switches."], "members": [{"member": "Sr", "r²SCAN+rVV10": 44.8, "r²SCAN": 42.5, "PBEsol": 45.7, "LDA": 48.1}, {"member": "Mg", "r²SCAN+rVV10": 45.9, "r²SCAN": 43.6, "PBEsol": 46.7, "LDA": 49.2}, {"member": "Ca", "r²SCAN+rVV10": 45.3, "r²SCAN": 43.1, "PBEsol": 46.2, "LDA": 48.6}, {"member": "Ba", "r²SCAN+rVV10": 43.0, "r²SCAN": 40.6, "PBEsol": 44.7, "LDA": 46.7}], "agreement": {"margin": 0.3, "all methods": {"on_each_member's_sign": {"agree": 4, "disagree": 0}, "on_each_pair's_order": {"agree": 6, "disagree": 0}}, "r²SCAN against r²SCAN+rVV10": {"on_each_member's_sign": {"agree": 4, "disagree": 0}, "on_each_pair's_order": {"agree": 6, "disagree": 0}, "mean_difference": -2.3, "mean_absolute_difference_as_percent_of_the_mean_size": 5.1, "mean_absolute_difference_in_changes_between_members_as_percent_of_their_mean_size": 6.5}, "PBEsol against r²SCAN+rVV10": {"on_each_member's_sign": {"agree": 4, "disagree": 0}, "on_each_pair's_order": {"agree": 6, "disagree": 0}, "mean_difference": 1.08, "mean_absolute_difference_as_percent_of_the_mean_size": 2.4, "mean_absolute_difference_in_changes_between_members_as_percent_of_their_mean_size": 29.3}, "LDA against r²SCAN+rVV10": {"on_each_member's_sign": {"agree": 4, "disagree": 0}, "on_each_pair's_order": {"agree": 6, "disagree": 0}, "mean_difference": 3.4, "mean_absolute_difference_as_percent_of_the_mean_size": 7.6, "mean_absolute_difference_in_changes_between_members_as_percent_of_their_mean_size": 13.0}}}, {"quantity": "the polarisation that reverses across the cation planes, in μC/cm²", "methods_and_checks": ["DFT, from structures that the learned potential PET-MAD proposed. Each semilocal functional has its own relaxations, and any other method is a single point on those of r²SCAN+rVV10. A film is a bulk cell, strained from its own composition's stress-free polar phase. The nearest checks against measurements follow, for r²SCAN+rVV10. The polarisation by the tetragonal route, against spontaneous ones inferred from Y-doped HfO2 films: 12% off on 3 values (mark 20%). This met our marks. That polarisation, against √3 times the remanent one of (111) HfO2 films with Ce, Y or Zr: 2.1 times as large on 5 values (mark 20%); the changes are 46% off; 2 of 2 go the right way. This missed our marks. A remanent value counts only the part of a film that is polar and switches."], "members": [{"member": "Sr", "r²SCAN+rVV10": 65.9, "r²SCAN": 67.6, "PBEsol": 65.8, "LDA": 65.0}, {"member": "Mg", "r²SCAN+rVV10": 66.9, "r²SCAN": 68.7, "PBEsol": 66.6, "LDA": 65.9}, {"member": "Ca", "r²SCAN+rVV10": 66.4, "r²SCAN": 68.1, "PBEsol": 66.2, "LDA": 65.5}, {"member": "Ba", "r²SCAN+rVV10": 65.0, "r²SCAN": 66.9, "PBEsol": 64.9, "LDA": 63.9}], "agreement": {"margin": 0.3, "all methods": {"on_each_member's_sign": {"agree": 4, "disagree": 0}, "on_each_pair's_order": {"agree": 6, "disagree": 0}}, "r²SCAN against r²SCAN+rVV10": {"on_each_member's_sign": {"agree": 4, "disagree": 0}, "on_each_pair's_order": {"agree": 6, "disagree": 0}, "mean_difference": 1.77, "mean_absolute_difference_as_percent_of_the_mean_size": 2.7, "mean_absolute_difference_in_changes_between_members_as_percent_of_their_mean_size": 11.3}, "PBEsol against r²SCAN+rVV10": {"on_each_member's_sign": {"agree": 4, "disagree": 0}, "on_each_pair's_order": {"agree": 6, "disagree": 0}, "mean_difference": -0.175, "mean_absolute_difference_as_percent_of_the_mean_size": 0.3, "mean_absolute_difference_in_changes_between_members_as_percent_of_their_mean_size": 11.3}, "LDA against r²SCAN+rVV10": {"on_each_member's_sign": {"agree": 4, "disagree": 0}, "on_each_pair's_order": {"agree": 6, "disagree": 0}, "mean_difference": -0.975, "mean_absolute_difference_as_percent_of_the_mean_size": 1.5, "mean_absolute_difference_in_changes_between_members_as_percent_of_their_mean_size": 11.3}}}]}